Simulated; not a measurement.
{"formula": "Ag5CuCl8", "space_group": "I-4", "property": "relaxed structure and formation energy", "method": {"name": "r²SCAN+U+rVV10 (U = 3 eV on Cu)", "program": "dft", "known_error": "On oxides, oxysalts and halides of mono- and divalent Cu in our tests, each left out of the fit of its elements' energies, it missed measured formation enthalpies by 0.02 eV per atom on average. Its competing phases and elements may have used any of our builds. Put on one zero, their energies agreed within 0.13 meV per atom in nine of ten, but about one magnetic run in fifty ended in another state."}, "notes": ["The hull is built from a list of measured and predicted phases of these elements, in the same method. Most of those were relaxed by a learned potential and then loosely by DFT, which in a few left the potential's cell as it was.", "The energies of the metals with a U, and of O₂, F₂ and Cl₂, each have a shift that is fitted to measured formation enthalpies.", "The states at the Fermi level are averaged over about 0.1 eV.", "A label such as Ag1 counts that element's sites, in the structure's order.", "The formation energy is relative to fcc Ag, Cu's fitted energy and Cl₂'s fitted energy.", "Our list of phases has no other structure of this formula, so none was compared.", "r²SCAN+U+rVV10 can choose the wrong magnetic order, or give one to a crystal that really has none."], "caution": "Some of these results are doubtful; see the notes after them.", "structure": {"cell": {"a": 8.794, "c": 8.012}, "sites": [["Ag", "2a", 0, 0, 0], ["Ag", "8g", 0.2076, 0.2615, 0.6077], ["Cu", "2c", 0, 0.5, 0.25], ["Cl", "8g", 0.0285, 0.2539, 0.3376], ["Cl", "8g", 0.054, 0.2712, 0.8859]], "relaxed_in": "r²SCAN+U+rVV10 (U = 3 eV on Cu)", "before_relaxation": {"source": "a calculated one from the Alexandria database", "space_group": "I-4", "cell": {"a": 9.607, "c": 7.71}, "sites": [["Ag", "2a", 0, 0, 0], ["Ag", "8g", 0.2404, 0.2514, 0.6091], ["Cu", "2c", 0, 0.5, 0.25], ["Cl", "8g", 0.0506, 0.2843, 0.3593], ["Cl", "8g", 0.0722, 0.2384, 0.8656]]}}, "values": {"formation_energy_eV_per_atom": -0.6, "energy_above_hull_meV_per_atom": 37, "band_gap_eV": 0.0, "states_at_fermi_level_per_eV_per_atom": 0.51, "unenhanced_sommerfeld_coefficient_mJ_per_K2_per_mol_of_atoms": 1.21, "density_g_per_cm3": 4.75, "volume_Å3_per_atom": 22.13, "magnetic_order": "ferromagnetic", "kind_of_order_is_decided_in_this_method": true, "net_moment_μB_per_formula_unit": 1.68, "dimensions_of_bonding": 3, "is_polar": false, "nearest_neighbours_Å": {"Cu–Cl": 2.29, "Ag–Cl": 2.58}, "neighbours": {"Ag1": "4 Cl at 2.60 Å [AgCl₄, with angles of 97 and 139°]", "Ag2": "6 Cl at 2.58 to 2.97 Å [AgCl₆ octahedron, uneven bonds, angles 74 to 113°]", "Cu": "4 Cl at 2.29 Å [CuCl₄, with angles of 95 and 144°]", "Cl1": "1 Cu at 2.29 Å and 3 Ag (1 at 2.62, 1 at 2.68 and 1 at 2.97 Å)", "Cl2": "4 Ag at 2.58 to 2.76 Å"}, "shortest_distances_of_other_pairs_Å": {"Ag–Ag": 3.43, "Ag–Cu": 3.63}, "lowest_mixture_of_other_formulas": [{"formula": "Ag5Cl6", "space_group": "C2/m", "share_of_atoms": 0.786, "formation_energy_eV_per_atom": -0.605, "structure_is_from": "Alexandria"}, {"formula": "CuCl2", "space_group": "C2/m", "share_of_atoms": 0.214, "formation_energy_eV_per_atom": -0.754, "structure_is_from": "the Materials Project"}], "energy_above_that_mixture_meV_per_atom": 37}, "notes_on_the_results": {"notes": ["DFT reaches this structure both by itself and after a learned potential has taken the relaxation's first steps. No distortion of lower symmetry was looked for, except any that an order of spins or orbitals brings, so the crystal may be unstable against one.", "Through its 4 Cl, Ag1 shares edges with 4 Ag, and corners with 4 Ag (Ag–Cl–Ag 111°). Through its 6 Cl, Ag2 shares edges with 3 Ag and 1 Cu, and corners with 9 Ag (Ag–Cl–Ag 111 to 149°) and 1 Cu. Through its 4 Cl, Cu shares edges with 4 Ag, and corners with 4 Ag.", "Occupations of the d shells' natural orbitals, out of 1 for each spin, with U = 3 eV on Cu: Cu, majority 1.00 × 3, 0.99 × 2 and minority 1.00 × 3, 0.99, 0.51.", "The electrons with a U may settle in several states, and this is the lowest that a search found in this cell.", "Its Fermi level lies about 0.3 eV below a gap of about 2.2 eV, with 2 holes between them for every 14 atoms.", "The crystal comes out as a metal with its U, which suits insulators: a U favours moments, and an order of charges or orbitals that would open a gap can be missed."]}, "run_times": {"relaxation_and_ground_state": ["The learned potential PET-MAD, first guess at the structure, which DFT may not use (14 atoms): 12 s on 4 vCPUs (Intel Xeon).", "r²SCAN+U+rVV10 single point, 8 runs (14 atoms): from 18 s (3×3×3 k-mesh, spin-polarised, light settings) to 54 s (3×3×3 k-mesh, spin-polarised) on 4 vCPUs (Intel Xeon), summing to 4.1 min.", "r²SCAN+U+rVV10 single point, 24 runs (spin-polarised): from 13 s (14 atoms, 4×4×4 k-mesh, light settings) to 8.1 min (56 atoms, 96 k-points) on 16 vCPUs, summing to 26 min.", "r²SCAN+U+rVV10 search for the lowest filling of the orbitals, 3 runs (14 atoms, 2×2×2 k-mesh, spin-polarised, light settings): 30 to 64 s each on 4 vCPUs (Intel Xeon), summing to 2.6 min.", "r²SCAN+U+rVV10 relaxation, 3 runs (14 atoms, spin-polarised): from 16 s (45 k-points, 2 steps) to 55 s (108 k-points, 7 steps) on 16 vCPUs (Intel Xeon), summing to 1.9 min.", "r²SCAN+U+rVV10 single point with band energies, 2 runs (14 atoms, 384 k-points, spin-polarised): 54 s (bands at 3 k-points) and 93 s (bands at 130 k-points) on 16 vCPUs (Intel Xeon).", "Together these used 8.4 vCPU-hours."]}}